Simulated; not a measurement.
{"what": "Decomposition of MoO2Cl2 in the gas", "formula": "MoO2Cl2", "about": "The first step by which one uncharged molecule falls into two, in the gas, which competes with atomic layer deposition. Routes of several steps, chains of radicals, reactions between molecules and those on surfaces weren't searched, and any of them can be far faster. The molecule is a precursor, a co-reactant or a possible by-product of a cycle that deposits a conductor, and may never have been made. Formulas show which atoms are joined, and no multiple bonds.", "method": {"program": "The DFT code, in Gaussian basis sets, with all electrons and scalar relativity (X2C), but for the values that are marked as in plane waves.", "search": "The learned potential OrbMol-v2 searched each species' shapes, conformers and spins. It also ranked the breaking of every bond outside a ring, and the usual eliminations, in which an atom or group moves through a ring of up to six to another that then leaves. It sought the saddles of up to six with low products. DFT followed the loss of each ligand from a metal, and what the potential found likeliest of the rest. Retro-ene steps, those that break two bonds of a ring, and most within one alkyl group weren't searched.", "structures": "The lowest few forms of each low spin, and the saddles, were relaxed in PBE0-D3(BJ), which also gave the harmonic vibrations. That used x2c-TZVPPall on C and H, and the energies' basis on other atoms.", "energies": "Single points on those structures, each with a search for lower electronic states, in x2c-TZVPPall (quadruple zeta from K on) with added diffuse functions, and with no counterpoise correction. Open shells are unrestricted, and so is a singlet where that lowers it. Each species has the spin that is lowest in ωB97M-V, which is the main method, and a saddle has the molecule's. ωB97M(2) is a double hybrid, which can fail badly for a partly filled d shell.", "CCSD(T)": "On restricted Hartree–Fock orbitals, in x2c-TZVPPall, plus MP2's change on going to x2c-QZVPPall with added diffuse functions. Hf to Hg instead have cc-pwCVTZ-PP and cc-pwCVQZ-PP, with core potentials. The valence is correlated, with any shells just under it. It isn't extrapolated to a complete basis.", "plane_waves": "Four functionals that are used on metals' surfaces are shown for comparison, and enter no rate. They are PAW single points on the same structures and spins, with 10 Å or more between periodic images, and cutoffs centred on 510 or 570 eV. RPBE has no dispersion, and optB88-vdW is close kin to rev-vdW-DF2, so their agreement shows little.", "thermal_terms": "An ideal gas of rigid rotors with unscaled harmonic vibrations, in one conformer. The entropy of modes under about 100 cm⁻¹ is damped by Grimme's formula. All the methods share these terms, and the spin–orbit shift.", "charges_and_bond_orders": "Intrinsic charges come from the DFT code's own form of intrinsic atomic orbitals, and bond orders are Wiberg–Mayer indices in similar orbitals.", "rates": "A channel with a saddle has transition-state theory's rate, with no tunnelling. One without is a rough ceiling, as no path was calculated: the equilibrium constant, times the rate at which its products would rejoin at every collision of hard spheres 5 Å across. That ceiling and kT/h cap every channel. A barrier to rejoining, a change of spin or the need to line up can make the real rate lower by powers of ten. Each is then slowed to 100 Pa of N2 by Lindemann and Hinshelwood's formula, with strong collisions and harmonic states. They're forward rates alone, and an error of 10 kJ/mol changes one 8-fold at 300 °C. The shared entropies' error can be tenfold too, and isn't in the spread."}, "check_against_measurements": "On 30 measured transition metals' bond enthalpies (nearly all to F, Cl or methyl, and none of them to Zr or Hf), ωB97M-V is off by a mean of 18 kJ/mol (4.8%), and passes the marks that were set beforehand. On 19 measured enthalpies of splitting dimers (halides of Li, Na, K, Al, Ga, In, Sn and Fe, and Al2Me6), ωB97M-V is off by a mean of 5 kJ/mol (3.1%), and passes the marks that were set beforehand. Its cases on iron's chlorides hadn't all given a value. Against 5 measured rates of silanes' and aluminium alkyls' eliminations at high pressure, the rates were off by a mean factor of 18.1 in ωB97M-V, 19.8 in PBE0-D3(BJ) and 86.0 in r²SCAN-D4. As free-energy barriers, in ωB97M-V, 8 differences between them of over 0.2 eV (0.68 on average) were 29% off, and 100% had the right sign. So ωB97M-V missed our pass mark (tenfold, with differences under 50% off and 85% right in sign). No transition metal's rate was checked, nor the slowing at low pressure.", "searched": {"starts_of_the_molecule": 20, "channels_ranked_by_the_learned_potential": 4, "saddles_sought": 0, "saddles_that_it_found": 0}, "doubts": ["Some of these results are doubtful; see the notes after them."], "channels": [{"reaction": "MoO2Cl2 → MoO2Cl + Cl", "how": "a ligand leaves the metal", "products_less_the_molecule": {"enthalpy_at_298_K_kJ_per_mol": {"ωB97M-V": 401.9, "PBE0-D3(BJ)": 411.9, "r²SCAN-D4": 428.6, "ωB97M(2)": 413.4, "CCSD(T)": 402.4}, "agreement": "They agree on its sign, and span 27 kJ/mol, or 7% of ωB97M-V's.", "the_same_in_plane_waves": {"rev-vdW-DF2": 431.5, "r²SCAN+rVV10": 430.4, "optB88-vdW": 426.1, "RPBE": 400.8}, "spin–orbit_shift_within_those_kJ_per_mol (self-consistent two-component PBE0's)": -3.9, "PBE0-D3(BJ)_entropy_at_298_K_and_1_bar_J_per_mol_K": 148}, "ceiling_on_the_forward_rate_at_300_°C": {"log10_per_s_in_100_Pa_of_N2": {"ωB97M-V": -20.4, "PBE0-D3(BJ)": -21.3, "r²SCAN-D4": -22.7, "ωB97M(2)": -21.4, "CCSD(T)": -20.5}, "in_ωB97M-V": {"at_high_pressure": {"log10_per_s": -19.1, "Arrhenius_energy_kJ_per_mol": 400, "log10_of_the_prefactor_per_s": 17.4}, "log10_of_the_share_of_10_Pa_of_this_reactant_that_this_step_alone_would_split_at_equilibrium": -12.4}}}, {"reaction": "MoO2Cl2 → MoOCl2 + O", "how": "a ligand leaves the metal", "products_less_the_molecule": {"enthalpy_at_298_K_kJ_per_mol": {"ωB97M-V": 561.7, "PBE0-D3(BJ)": 571.6, "r²SCAN-D4": 624.8, "ωB97M(2)": 609.4, "CCSD(T)": 589.6}, "agreement": "They agree on its sign, and span 63 kJ/mol, or 11% of ωB97M-V's.", "the_same_in_plane_waves": {"rev-vdW-DF2": 674.5, "r²SCAN+rVV10": 629.5, "optB88-vdW": 663.1, "RPBE": 623.9}, "spin–orbit_shift_within_those_kJ_per_mol (self-consistent two-component PBE0's)": -1.2, "PBE0-D3(BJ)_entropy_at_298_K_and_1_bar_J_per_mol_K": 160}, "ceiling_on_the_forward_rate_at_300_°C": {"log10_per_s_in_100_Pa_of_N2": {"ωB97M-V": -33.8, "PBE0-D3(BJ)": -34.6, "r²SCAN-D4": -39.2, "ωB97M(2)": -37.9, "CCSD(T)": -36.2}, "in_ωB97M-V": {"at_high_pressure": {"log10_per_s": -32.9, "Arrhenius_energy_kJ_per_mol": 559, "log10_of_the_prefactor_per_s": 18.1}, "log10_of_the_share_of_10_Pa_of_this_reactant_that_this_step_alone_would_split_at_equilibrium": -19.4}}}], "oligomers": {"Mo2O4Cl4 → 2 MoO2Cl2": {"enthalpy_at_298_K_kJ_per_mol": {"ωB97M-V": 23.1, "PBE0-D3(BJ)": 23.9, "r²SCAN-D4": 25.0, "ωB97M(2)": 24.7, "CCSD(T)": 27.0}, "agreement": "They agree on its sign, and span 4 kJ/mol, or 17% of ωB97M-V's.", "the_same_in_plane_waves": {"rev-vdW-DF2": 16.6, "r²SCAN+rVV10": 27.0, "optB88-vdW": 22.4, "RPBE": -19.4}, "PBE0-D3(BJ)_entropy_at_298_K_and_1_bar_J_per_mol_K": 167}, "log10_of_the_share_of_formula_units_that_are_single_in_10_Pa": {"100 °C": {"ωB97M-V": 0.0, "PBE0-D3(BJ)": 0.0, "r²SCAN-D4": 0.0, "ωB97M(2)": 0.0, "CCSD(T)": 0.0}, "200 °C": {"ωB97M-V": 0.0, "PBE0-D3(BJ)": 0.0, "r²SCAN-D4": 0.0, "ωB97M(2)": 0.0, "CCSD(T)": 0.0}, "300 °C": {"ωB97M-V": 0.0, "PBE0-D3(BJ)": 0.0, "r²SCAN-D4": 0.0, "ωB97M(2)": 0.0, "CCSD(T)": 0.0}, "400 °C": {"ωB97M-V": 0.0, "PBE0-D3(BJ)": 0.0, "r²SCAN-D4": 0.0, "ωB97M(2)": 0.0, "CCSD(T)": 0.0}}}, "these_channels_together": {"conditions": "10 Pa of the vapour in 100 Pa of N2. In ωB97M-V at 300 °C the fastest is MoO2Cl2 → MoO2Cl + Cl, which has only a ceiling. Each channel is weighted by the share of the formula units that are in its reactant.", "fastest_of_them_at_300_°C": "the same in every method", "log10_of_the_ceiling_on_the_forward_rate_per_s": {"100 °C": {"ωB97M-V": -39.3, "PBE0-D3(BJ)": -40.6, "r²SCAN-D4": -42.9, "ωB97M(2)": -40.8, "CCSD(T)": -39.3}, "200 °C": {"ωB97M-V": -27.8, "PBE0-D3(BJ)": -28.8, "r²SCAN-D4": -30.6, "ωB97M(2)": -29.0, "CCSD(T)": -27.8}, "300 °C": {"ωB97M-V": -20.4, "PBE0-D3(BJ)": -21.3, "r²SCAN-D4": -22.7, "ωB97M(2)": -21.4, "CCSD(T)": -20.5}, "400 °C": {"ωB97M-V": -15.4, "PBE0-D3(BJ)": -16.1, "r²SCAN-D4": -17.2, "ωB97M(2)": -16.2, "CCSD(T)": -15.4}}, "spread_across_methods_in_powers_of_ten": {"100 °C": 3.6, "200 °C": 2.8, "300 °C": 2.2, "400 °C": 1.9}, "°C_at_which_the_ceiling_on_the_forward_rate_reaches_0.01_per_s": {"ωB97M-V": "over 800", "PBE0-D3(BJ)": "over 800", "r²SCAN-D4": "over 800", "ωB97M(2)": "over 800", "CCSD(T)": "over 800"}, "°C_at_which_MoO2Cl2 → MoO2Cl + Cl_alone_would_split_1%_of_10_Pa_of_its_reactant_at_equilibrium": {"ωB97M-V": "over 800", "PBE0-D3(BJ)": "over 800", "r²SCAN-D4": "over 800", "ωB97M(2)": "over 800", "CCSD(T)": "over 800"}}, "species": [{"species": "MoO2Cl2", "spin_in_ωB97M-V": "singlet", "in_PBE0-D3(BJ)": {"ligands": [{"ligand": "Cl", "count": 2, "distances_Å": {"Mo–Cl": [2.246]}, "summed_bond_order": 0.85, "intrinsic_charge_e": -0.33}, {"ligand": "O", "count": 2, "distances_Å": {"Mo–O": [1.66]}, "summed_bond_order": 1.88, "intrinsic_charge_e": -0.46}], "centre's_charge_e": {"intrinsic": 1.57, "Bader": 2.49}, "dipole_moment_D": 1.17, "highest_filled_level_eV": -9.98, "orbital_gap_eV": 6.18, "zero_point_energy_kJ_per_mol": 24.6, "entropy_at_298_K_J_per_mol_K": 338, "atoms_Å": "Mo 0.000 0.000 0.000; Cl 1.402 1.616 -0.681; Cl -1.508 0.783 1.468; O 0.867 -1.233 0.696; O -0.784 -0.647 -1.312"}}, {"species": "Mo2O4Cl4", "spin_in_ωB97M-V": "singlet", "in_PBE0-D3(BJ)": {"ligands": [{"ligand": "Cl", "count": 4, "distances_Å": {"Mo–Cl": [2.243]}, "summed_bond_order": 0.86, "intrinsic_charge_e": -0.31}, {"ligand": "O", "count": 2, "distances_Å": {"Mo–O": [1.675]}, "summed_bond_order": 1.77, "intrinsic_charge_e": -0.52}, {"ligand": "O", "count": 2, "distances_Å": {"Mo–O": [1.655]}, "summed_bond_order": 1.92, "intrinsic_charge_e": -0.43}], "distances_from_the_first_centre_to_the_others_Å": [3.808], "first_centre's_charge_e": {"intrinsic": 1.57, "Bader": 2.5}, "atoms_Å": "Mo 0.000 0.000 0.000; Cl 0.914 -1.174 -1.678; Cl -1.333 1.698 -0.610; O -0.765 -1.008 1.098; O 1.263 0.681 0.825; Mo -3.015 -2.319 -0.184; Cl -1.662 -4.008 0.410; Cl -3.940 -1.169 1.505; O -4.272 -3.008 -1.011; O -2.263 -1.295 -1.276"}}, {"species": "MoO2Cl", "spin_in_ωB97M-V": "doublet", "spins_relaxed_in_DFT": ["doublet"], "in_PBE0-D3(BJ)": {"ligands": [{"ligand": "Cl", "count": 1, "distances_Å": {"Mo–Cl": [2.259]}, "summed_bond_order": 0.83, "intrinsic_charge_e": -0.4}, {"ligand": "O", "count": 2, "distances_Å": {"Mo–O": [1.671]}, "summed_bond_order": 1.93, "intrinsic_charge_e": -0.51}], "centre's_charge_e": {"intrinsic": 1.42, "Bader": 2.16}, "atoms_Å": "Mo 0.000 0.000 0.000; Cl -0.941 2.050 0.113; O -0.233 -0.889 -1.395; O 1.558 -0.175 0.576"}}, {"species": "Cl", "spin_in_ωB97M-V": "doublet"}, {"species": "MoOCl2", "spin_in_ωB97M-V": "triplet", "spins_relaxed_in_DFT": ["singlet", "triplet"], "other_low_spins'_electronic_energies_over_it_kJ_per_mol": {"broken-symmetry singlet": {"ωB97M-V": 25.7, "PBE0-D3(BJ)": 27.3, "r²SCAN-D4": 17.3, "ωB97M(2)": 27.6}}, "in_PBE0-D3(BJ)": {"ligands": [{"ligand": "Cl", "count": 2, "distances_Å": {"Mo–Cl": [2.269]}, "summed_bond_order": 0.84, "intrinsic_charge_e": -0.41}, {"ligand": "O", "count": 1, "distances_Å": {"Mo–O": [1.641]}, "summed_bond_order": 2.09, "intrinsic_charge_e": -0.42}], "centre's_charge_e": {"intrinsic": 1.24, "Bader": 1.89}, "atoms_Å": "Mo 0.000 0.000 0.000; Cl 0.460 1.090 1.936; Cl -2.147 -0.151 -0.717; O 1.213 -0.675 -0.875"}}, {"species": "O", "spin_in_ωB97M-V": "triplet", "other_low_spins'_electronic_energies_over_it_kJ_per_mol": {"broken-symmetry singlet": {"ωB97M-V": 85.8, "PBE0-D3(BJ)": 72.3, "r²SCAN-D4": 61.5, "ωB97M(2)": 87.5}}}], "relaxed_again_in_plane_waves": {"method": "From the same search, relaxed in rev-vdW-DF2 with the spin held, and with vibrations by finite differences. Its entropy is harmonic, at 1 bar, with softer modes raised to 50 cm⁻¹.", "species": [{"species": "MoO2Cl2", "in_rev-vdW-DF2": {"spin": "singlet", "entropy_at_298_K_J_per_mol_K": 341, "wavenumbers_cm⁻¹_(imaginary_as_negative)": "114 172 202 232 332 425 446 974 997"}}, {"species": "Mo2O4Cl4", "in_rev-vdW-DF2": {"spin": "singlet", "entropy_at_298_K_J_per_mol_K": 531, "wavenumbers_cm⁻¹_(imaginary_as_negative)": "23 29 49 50 80 96 115 122 157 201 221 222 243 248 326 362 419 423 442 449 933 937 995 996"}}]}, "notes_on_the_results": {"doubts": ["ωB97M-V's energy of MoO2Cl2 → MoOCl2 + O is 28 kJ/mol below CCSD(T)'s 597 (both electronic), so the main value is unsure."]}, "run_times": ["search over shapes, conformers and spins, with the learned potential OrbMol-v2, 4 runs (4 to 10 atoms): 17 to 100 s each on 4 vCPUs (AMD EPYC, Intel Xeon).", "rev-vdW-DF2 relaxations and vibrations in plane waves, in the DFT code, 2 runs (5 to 10 atoms): 489 to 2,339 s each on 8 vCPUs (AMD EPYC).", "single points in four functionals in plane waves, in the DFT code, 8 runs (1 to 10 atoms): 57 to 276 s each on 8 vCPUs (AMD EPYC).", "PBE0-D3(BJ) relaxations and vibrations, in the DFT code, 5 runs (1 to 5 atoms): 5 to 902 s each on 4 vCPUs (AMD EPYC).", "single points in four functionals, with PBE0's charges and bond orders, in the DFT code, 7 runs (1 to 5 atoms): 4 to 89 s each on 4 vCPUs (AMD EPYC).", "survey of the ways to fall apart, with the learned potential OrbMol-v2 (5 atoms): 20 s on 4 vCPUs (Intel Xeon).", "PBE0 single points without and with spin–orbit coupling, in the DFT code, 5 runs (1 to 5 atoms): 3 to 28 s each on 4 vCPUs (AMD EPYC).", "CCSD(T) in a triple-zeta basis, and MP2 in a quadruple-zeta one, in the DFT code, 3 runs (4 to 5 atoms): 28 to 94 s each on 8 vCPUs (AMD EPYC).", "PBE0-D3(BJ) relaxations and vibrations, in the DFT code (10 atoms): 1,015 s on 8 vCPUs (AMD EPYC).", "single points in four functionals, with PBE0's charges and bond orders, in the DFT code (10 atoms): 99 s on 8 vCPUs (AMD EPYC).", "PBE0 single points without and with spin–orbit coupling, in the DFT code (10 atoms): 20 s on 8 vCPUs (AMD EPYC).", "CCSD(T) in a triple-zeta basis, and MP2 in a quadruple-zeta one, in the DFT code (10 atoms): 744 s on 16 vCPUs (AMD EPYC).", "CCSD(T) in a triple-zeta basis, and MP2 in a quadruple-zeta one, in the DFT code, 2 runs (1 atoms): 3 s each on 4 vCPUs (AMD EPYC)."]}